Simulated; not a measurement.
{"subject": "A step of wet etching: the Si–Si bond of SiH₂–SiH₂ in the ring SiH₂(SiH₂)₅, attacked in water by HF, with 3 further water molecules", "context": "The cluster is a free molecule that stands for one site of amorphous silicon, with no lattice to hold it. The etchant is met in dilute HF. Clusters and etchants are crossed systematically, so this needn't be a workable etch, and one step's rate isn't a film's etch rate.", "cluster_smiles": "[SiH2]1[SiH2][SiH2][SiH2:2][SiH2:1][SiH2]1", "etchant_smiles": "[FH:3]", "numbered_atoms": "1 is the centre, 2 leaves it, and 3 or an atom like it attacks. Protons on N, O, S and halogens are free to move, so the names are of the starting forms.", "total_charge": 0, "method": {"search": "A learned potential (OrbMol-v2), with a correction for the solvent that we fitted to DFT, searched at random for the complexes, intermediates and saddles, with protons passing directly or by way of the other molecules. It kept only paths on which the named etchant breaks the named bond, though a water may bind the centre too, and which leave the cluster's other bonds whole. So an attack by another of the molecules, on another bond or on a capping group may be faster. Most of that search ran on a quicker network that we taught to copy the potential, which then refined the lowest. All structures are closed shells, so no path by way of radicals, or of the solid's own electrons and holes, was searched.", "structures_and_vibrations": "B3LYP-D4 in PySCF, in a C-PCM continuum of water with SMD's radii (but at least 2 Å for metals), then converged the lowest candidates, followed each saddle downhill to both its ends by relaxations in short steps, and gave the vibrations, by differences of its forces. Its basis is def2-SVP on H to F, and def2-TZVP on heavier atoms without the main groups' f functions, with diffuse functions on N, chalcogens and halogens. Every structure, vibration and energy here is from DFT or beyond. ", "energies": "Final energies are single points by PySCF, in the def2-TZVPD basis with density fitting, in SMD's continuum of water at 25 °C, with SMD18's radii for Br and I and at least 2 Å for each metal. Elements past Kr have def2's scalar-relativistic core potentials, and there is no other relativity, no spin–orbit coupling and no counterpoise correction. The second continuum is C-PCM, with 1.2 times the van der Waals radii (1.32 Å for H, and at least 2.4 Å for metals) and no surface tensions. The values in a vacuum are on the same structures. There most ions with two or more negative charges don't bind their last electrons, which only the basis holds in. CCSD(T) is a composite estimate of its basis limit in a vacuum, with ωB97M-V's solvation energy added: Hartree–Fock in quadruple zeta, MP2's correlation extrapolated from triple and quadruple zeta (both by PySCF), and Psi4's DLPNO-CCSD(T) less its local MP2 in triple zeta, with its normal cut-offs, but for a tight one on pairs and looser ones on triples. The bases are jun-cc-pV(n+d)Z for H, B to F and Al to Cl, cc-pwCVnZ for the d block, and aug-cc-pwCVnZ less its highest diffuse shell for the heavier p block, with core potentials from Cu on. The d block's outer cores and the heavier p block's d shells are correlated, and other cores are frozen. On 14 small reactions of ours, the local approximation was 0.014 eV (0.6% of their mean size) from canonical CCSD(T) on average, and at most 0.04 eV (3%), and bound every complex a little too weakly.", "charges_and_bond_orders": "Charges, Wiberg's bond orders (both in intrinsic atomic orbitals) and frontier levels are ωB97M-V's in SMD. Atoms are numbered by their lines in that point's own structure, and angles are in degrees.", "free_energies": "A free energy adds to each method's energy the zero-point and thermal terms of a rigid rotor and harmonic oscillator, with Grimme's free-rotor entropy for soft modes, at 1 mol/L. Each state is the lowest arrangement that was found for it, with no symmetry number or entropy of conformers, so values are for one bond. Changes of conformer and of hydrogen bonds, the moves of protons away from an intermediate's centre or within the reactants' and products' complexes, and a metal's uptake of water are all taken to be fast.", "barriers_and_rates": "The barrier is the largest rise in free energy along the path, from the separate reactants, their complex, or any intermediate that is reached before that rise's top. B3LYP-D4, with estimated thermal terms, judges which minima off the path are so reached. But where such a minimum seemed deep enough to raise the barrier, and its way in lay within about 30 kJ/mol of that top, ωB97M-V at 25 °C settles it for all methods. Every method's barrier is along the path that is lowest by ωB97M-V, which needn't be its own lowest. Rates are Eyring's, with no tunnelling or recrossing. The continuum is that of pure water at 25 °C at every temperature, which is a rough stand-in for a hot or concentrated bath, and its own entropy is counted in the energy. Bringing molecules together costs a gas's entropy here, so a barrier from the separate reactants probably grows too fast with temperature, by roughly 15 kJ/mol in 100 K, and these rates give no reliable activation energy."}, "known_errors": "These calculations missed their check against measurements, in every method. On 31 measured rates of molecules in water, ωB97M-V's barriers are 13 kJ/mol (17%) off on average, which is over a hundredfold in rate. It orders 49 of 53 clearly different pairs of molecules' rates rightly, but its differences are about as far off as the measured ones are large. Against 19 etch rates of Si, Ge and their compounds, each taken as one site's barrier, it's 27 kJ/mol (30%) off, and orders only 16 of 21 clear pairs rightly, so it doesn't predict selectivities. Its 22 activation energies are 30 kJ/mol (51%) too low on average. No molecule tested an oxidation, fluoride's attack on Si, or any bond of Si or Ge but Si–O, and nothing tested HfO₂, ZrO₂, a low-k film or any III–V compound but AlN. For Si–Si and Si–H bonds, ωB97M-V's barriers are 4 kJ/mol (5%) off on average against five etch rates of silicon, in baths with no oxidant. In our own tests, three new searches in place of the one, with an earlier and less thorough way of following them up, moved 102 barriers by 4 kJ/mol (6%) on average, 13 of them by over 10, and by at most 26. Converging and vibrating the structures again in a triple-zeta basis on every atom moved 21 smaller cases' barriers by 1.2 kJ/mol (1.4%) on average, and by at most 4. The forces leave out the grid's response. Adding it, on a finer grid, moved 34 structures' free energies by 0.3 kJ/mol on average (0.4% of a typical barrier), and by at most 3.", "separate_reactants": {"about": "The zero of every level is the cluster alone at 1 mol/L, and the etchant together with its waters at 1 mol/L, each in the continuum.", "cluster": {"centre": "Si5", "centre's_charge": 0.22, "centre's_neighbours": [{"atoms": "Si5–Si4", "group": "SiH₂(Si), which leaves", "length_ang": 2.348, "bond_order": 1.0, "charge": 0.22}, {"atoms": "Si5–Si6", "group": "SiH₂(Si)", "length_ang": 2.348, "bond_order": 1.0, "charge": 0.22, "angle_from_the_leaving_atom": 110}, {"atoms": "Si5–H15", "group": "H", "length_ang": 1.489, "bond_order": 0.96, "charge": -0.12, "angle_from_the_leaving_atom": 109}, {"atoms": "Si5–H16", "group": "H", "length_ang": 1.49, "bond_order": 0.96, "charge": -0.1, "angle_from_the_leaving_atom": 111}], "highest_filled_eV": -9.508, "lowest_empty_eV": 0.819}, "etchant_with_its_waters": {"molecules": "HF + 3 H₂O", "highest_filled_eV": -11.694}}, "mechanism": "associative: the centre takes a new group, and the bond breaks afterwards", "lowest_path_found": [{"point": "the reactants' complex", "molecules": "Si₆H₁₂ + HF + 3 H₂O", "free_energy_at_25_C_kJ_per_mol": {"ωB97M-V": 27.3, "PBE0-D3(BJ)": 25.3, "r²SCAN-D4": 27.5, "LC-ωPBE-D3(BJ)": 25.4, "ωB97M-V in C-PCM": 35.6}, "energy_without_thermal_terms_by_ωB97M-V_kJ_per_mol": -20.1, "centre": "Si5", "centre's_charge": 0.21, "centre's_neighbours": [{"atoms": "Si5–Si4", "group": "SiH₂(Si), which leaves", "length_ang": 2.348, "bond_order": 1.0, "charge": 0.21}, {"atoms": "Si5–Si6", "group": "SiH₂(Si)", "length_ang": 2.349, "bond_order": 1.0, "charge": 0.21, "angle_from_the_leaving_atom": 111}, {"atoms": "Si5–H19", "group": "H", "length_ang": 1.489, "bond_order": 0.96, "charge": -0.11, "angle_from_the_leaving_atom": 109}, {"atoms": "Si5–H20", "group": "H", "length_ang": 1.491, "bond_order": 0.96, "charge": -0.1, "angle_from_the_leaving_atom": 110}]}, {"point": "saddle 1", "what": "Between the two ends of its descents, Si5–F7 forms, H23 moves from F7 to O9 and H27 moves from O9 to O10.", "unstable_mode_per_cm": "332i", "that_mode_mostly_changes": ["O9–H27", "O10–H27"], "free_energy_at_25_C_kJ_per_mol": {"ωB97M-V": 80.8, "PBE0-D3(BJ)": 79.7, "r²SCAN-D4": 75.9, "LC-ωPBE-D3(BJ)": 85.1, "ωB97M-V in C-PCM": 93.6}, "energy_without_thermal_terms_by_ωB97M-V_kJ_per_mol": 34.9, "note": "By ωB97M-V, with the thermal terms, it lies under a neighbouring minimum, and so is no barrier from that side.", "centre": "Si5", "centre's_charge": 0.47, "centre's_neighbours": [{"atoms": "Si5–Si4", "group": "SiH₂(Si), which leaves", "length_ang": 2.453, "bond_order": 0.83, "charge": 0.07}, {"atoms": "Si5–Si6", "group": "SiH₂(Si)", "length_ang": 2.344, "bond_order": 0.97, "charge": 0.19, "angle_from_the_leaving_atom": 96}, {"atoms": "Si5–F7", "group": "F", "length_ang": 1.959, "bond_order": 0.25, "charge": -0.67, "hydrogen_bonds_accepted": 1, "angle_from_the_leaving_atom": 175}, {"atoms": "Si5–H19", "group": "H", "length_ang": 1.49, "bond_order": 0.91, "charge": -0.17, "angle_from_the_leaving_atom": 91}, {"atoms": "Si5–H20", "group": "H", "length_ang": 1.49, "bond_order": 0.91, "charge": -0.15, "angle_from_the_leaving_atom": 93}], "other_changing_bonds": [{"atoms": "F7–H23", "length_ang": 1.505, "bond_order": 0.16}, {"atoms": "O9–H27", "length_ang": 1.263, "bond_order": 0.37}, {"atoms": "O10–H27", "length_ang": 1.16, "bond_order": 0.47}]}, {"point": "intermediate 1", "what": "an adduct", "molecules": "Si₆H₁₂F⁻ + H₃O⁺ + 2 H₂O", "free_energy_at_25_C_kJ_per_mol": {"ωB97M-V": 81.4, "PBE0-D3(BJ)": 78.7, "r²SCAN-D4": 77.2, "LC-ωPBE-D3(BJ)": 86.1, "ωB97M-V in C-PCM": 99.1}, "energy_without_thermal_terms_by_ωB97M-V_kJ_per_mol": 26.5, "centre": "Si5", "centre's_charge": 0.54, "centre's_neighbours": [{"atoms": "Si5–Si4", "group": "SiH₂(Si), which leaves", "length_ang": 2.352, "bond_order": 0.96, "charge": 0.16}, {"atoms": "Si5–Si6", "group": "SiH₂(Si)", "length_ang": 2.464, "bond_order": 0.82, "charge": 0.06, "angle_from_the_leaving_atom": 94}, {"atoms": "Si5–F7", "group": "F", "length_ang": 1.897, "bond_order": 0.28, "charge": -0.67, "hydrogen_bonds_accepted": 1, "angle_from_the_leaving_atom": 90}, {"atoms": "Si5–H19", "group": "H", "length_ang": 1.497, "bond_order": 0.87, "charge": -0.19, "angle_from_the_leaving_atom": 122}, {"atoms": "Si5–H20", "group": "H", "length_ang": 1.491, "bond_order": 0.91, "charge": -0.15, "angle_from_the_leaving_atom": 120}]}, {"point": "saddle 2", "what": "Between the two ends of its descents, Si5–Si4 breaks and H23 moves from O8 to Si4.", "unstable_mode_per_cm": "689i", "that_mode_mostly_changes": ["Si4–H23", "O8–H23"], "free_energy_at_25_C_kJ_per_mol": {"ωB97M-V": 99.9, "PBE0-D3(BJ)": 106.2, "r²SCAN-D4": 100.5, "LC-ωPBE-D3(BJ)": 114.5, "ωB97M-V in C-PCM": 110.5}, "energy_without_thermal_terms_by_ωB97M-V_kJ_per_mol": 61.5, "centre": "Si5", "centre's_charge": 0.89, "centre's_neighbours": [{"atoms": "Si5–Si4", "group": "SiH₂(Si), which leaves", "length_ang": 3.463, "bond_order": 0.09, "charge": -0.19}, {"atoms": "Si5–Si6", "group": "SiH₂(Si)", "length_ang": 2.355, "bond_order": 0.97, "charge": 0.17, "angle_from_the_leaving_atom": 91}, {"atoms": "Si5–F7", "group": "F", "length_ang": 1.654, "bond_order": 0.58, "charge": -0.6, "hydrogen_bonds_accepted": 0, "angle_from_the_leaving_atom": 160}, {"atoms": "Si5–H19", "group": "H", "length_ang": 1.481, "bond_order": 0.92, "charge": -0.15, "angle_from_the_leaving_atom": 78}, {"atoms": "Si5–H20", "group": "H", "length_ang": 1.478, "bond_order": 0.91, "charge": -0.16, "angle_from_the_leaving_atom": 58}], "other_changing_bonds": [{"atoms": "Si4–H23", "length_ang": 1.948, "bond_order": 0.41}, {"atoms": "O8–H23", "length_ang": 1.153, "bond_order": 0.48}]}, {"point": "the products' complex", "molecules": "Si₆H₁₅OF + 2 H₂O", "free_energy_at_25_C_kJ_per_mol": {"ωB97M-V": -46.6, "PBE0-D3(BJ)": -16.4, "r²SCAN-D4": -26.4, "LC-ωPBE-D3(BJ)": -31.6, "ωB97M-V in C-PCM": -41.8}, "energy_without_thermal_terms_by_ωB97M-V_kJ_per_mol": -90.7, "centre": "Si5", "centre's_charge": 0.91, "centre's_neighbours": [{"atoms": "Si5–Si4", "group": "SiH₃(Si), which leaves", "length_ang": 4.453, "bond_order": 0, "charge": 0.39}, {"atoms": "Si5–Si6", "group": "SiH₂(Si)", "length_ang": 2.349, "bond_order": 0.97, "charge": 0.17}, {"atoms": "Si5–F7", "group": "F", "length_ang": 1.676, "bond_order": 0.53, "charge": -0.63, "hydrogen_bonds_accepted": 0}, {"atoms": "Si5–O8", "group": "OH₂", "length_ang": 2.413, "bond_order": 0.17, "charge": -0.76, "hydrogen_bonds_accepted": 0}, {"atoms": "Si5–H19", "group": "H", "length_ang": 1.475, "bond_order": 0.91, "charge": -0.17}, {"atoms": "Si5–H20", "group": "H", "length_ang": 1.478, "bond_order": 0.92, "charge": -0.16}]}], "barrier": {"at_25_C_kJ_per_mol": {"ωB97M-V": 99.9, "PBE0-D3(BJ)": 106.2, "r²SCAN-D4": 100.5, "LC-ωPBE-D3(BJ)": 114.5, "ωB97M-V in C-PCM": 110.5}, "range_over_the_methods_kJ_per_mol": 14.6, "that_range_as_percent_of_ωB97M-V's_barrier": 15, "by_ωB97M-V_it_runs": "from the separate reactants to saddle 2", "its_parts_by_ωB97M-V_kJ_per_mol": {"energy_in_a_vacuum": 97.0, "the_continuum": -35.5, "zero_point_energy": -7.7, "thermal_enthalpy": 4.5, "minus_T_times_entropy": 41.6}, "the_same_rise_by_the_structures'_B3LYP-D4_kJ_per_mol": 120.1}, "rates": [{"celsius": 25, "barrier_by_ωB97M-V_kJ_per_mol": 99.9, "log10_of_the_rate_per_second_with_1_mol_per_L_of_etchant": {"ωB97M-V": -4.7, "PBE0-D3(BJ)": -5.8, "r²SCAN-D4": -4.8, "LC-ωPBE-D3(BJ)": -7.3, "ωB97M-V in C-PCM": -6.6}, "log10_of_the_dilute_rate_constant_from_the_separate_reactants_by_ωB97M-V_L_per_mol_s": -4.7}, {"celsius": 80, "barrier_by_ωB97M-V_kJ_per_mol": 108.6, "log10_of_the_rate_per_second_with_1_mol_per_L_of_etchant": {"ωB97M-V": -3.2, "PBE0-D3(BJ)": -4.1, "r²SCAN-D4": -3.3, "LC-ωPBE-D3(BJ)": -5.4, "ωB97M-V in C-PCM": -4.8}}], "net_reaction": {"about": "That bond's reaction with the neutral reagent, between separate molecules in the continuum with no explicit water, each at 1 mol/L but for water, which is pure. Against eight measured equilibria, ωB97M-V's net reactions are 28 kJ/mol (109%) too favourable for the four in which HF replaces a borate's OH, and 6 (47%) off on average for the rest. Against the NBS tables (Wagman et al., J. Phys. Chem. Ref. Data 11, Suppl. 2, 1982), ωB97M-V in SMD hydrates a lone HF 14 kJ/mol (43%) too weakly, and a water 4 kJ/mol (16%) too strongly, which by itself makes the side with HF too high.", "smiles": "F + [SiH2]1[SiH2][SiH2][SiH2][SiH2][SiH2]1 >> F[SiH2][SiH2][SiH2][SiH2][SiH2][SiH3]", "free_energy_at_25_C_kJ_per_mol": {"ωB97M-V": -72.6, "PBE0-D3(BJ)": -49.2, "r²SCAN-D4": -65.0, "LC-ωPBE-D3(BJ)": -57.6, "CCSD(T)": -62.8, "ωB97M-V in C-PCM": -70.9}, "energy_without_thermal_terms_by_ωB97M-V_kJ_per_mol": -103.3}, "other_saddles_or_held_points": {"about": "These are the structures' own B3LYP-D4 energies, with no thermal terms, above the reactants' complex. None is on the paths above.", "list": [{"between": ["intermediate 1", "an intermediate with the bond broken and a new group on the centre"], "is_a_saddle": true, "energy_kJ_per_mol": 86.6, "changing_bonds_ang": ["Si–Si 2.80"]}, {"between": ["the reactants' complex", "the products' complex"], "is_a_saddle": true, "energy_kJ_per_mol": 100.4, "changing_bonds_ang": ["Si–Si 3.21", "O–H 1.25", "O–H 1.16", "O–H 1.02"]}]}, "starts_in_the_search": 8717, "series": ["SiH₂ in a ring of SiH₂, in which what changes is the ring's size", "SiH₂–SiH₂ in the ring SiH₂(SiH₂)₅ with each etchant"], "structures_ang": {"the separate cluster": ["Si 1.718 -1.123 0.917", "Si 2.062 0.831 -0.339", "Si 0.193 2.237 -0.129", "Si -1.718 1.124 -0.917", "Si -2.062 -0.831 0.338", "Si -0.193 -2.237 0.129", "H 1.510 -0.752 2.344", "H 2.912 -2.012 0.844", "H 3.300 1.531 0.107", "H 2.234 0.463 -1.771", "H 0.000 2.575 1.308", "H 0.406 3.509 -0.875", "H -2.912 2.012 -0.844", "H -1.510 0.753 -2.344", "H -2.234 -0.463 1.771", "H -3.300 -1.531 -0.107", "H -0.406 -3.508 0.876", "H 0.001 -2.576 -1.308"], "the reactants' complex": ["Si 1.510 -2.808 1.412", "Si 0.878 -2.856 -0.849", "Si -1.431 -2.460 -1.007", "Si -1.889 -0.312 -0.179", "Si -1.195 -0.144 2.058", "Si 1.085 -0.667 2.278", "F 0.346 2.181 -3.109", "O 0.726 3.166 0.503", "O 1.793 1.497 -1.296", "O -1.231 3.706 -1.364", "H 0.707 -3.812 2.164", "H 2.949 -3.159 1.569", "H 1.599 -1.765 -1.565", "H 1.250 -4.150 -1.485", "H -2.155 -3.472 -0.190", "H -1.895 -2.589 -2.416", "H -3.343 -0.005 -0.287", "H -1.149 0.681 -0.999", "H -1.985 -1.103 2.879", "H -1.458 1.228 2.577", "H 1.893 0.323 1.516", "H 1.493 -0.587 3.709", "H 1.447 2.024 -0.521", "H 0.368 2.837 1.341", "H -0.060 3.396 -0.051", "H 1.666 0.563 -1.066", "H 0.966 1.855 -2.364", "H -0.810 3.174 -2.070", "H -2.073 3.259 -1.186"], "saddle 1": ["Si -2.941 -1.884 0.628", "Si -1.655 -2.941 2.285", "Si 0.601 -2.367 1.987", "Si 0.785 -0.028 1.812", "Si -0.414 0.897 -0.118", "Si -2.560 0.436 0.706", "F -1.225 1.620 -1.749", "O 3.292 1.970 -0.420", "O 0.523 2.272 -3.442", "O 2.562 1.146 -2.779", "H -2.554 -2.414 -0.710", "H -4.388 -2.195 0.820", "H -1.871 -4.417 2.266", "H -2.123 -2.446 3.611", "H 1.047 -2.998 0.708", "H 1.420 -2.989 3.071", "H 0.437 0.505 3.171", "H 2.268 0.231 1.704", "H 0.242 -0.081 -1.029", "H 0.185 2.251 0.048", "H -2.651 0.836 2.141", "H -3.669 1.138 -0.004", "H -0.220 2.014 -2.798", "H 3.030 1.356 0.290", "H 2.834 2.799 -0.205", "H 0.246 1.976 -4.325", "H 1.579 1.669 -3.103", "H 2.826 1.454 -1.846", "H 2.394 0.190 -2.720"], "intermediate 1": ["Si 1.641 -1.163 2.398", "Si -0.048 -2.644 1.721", "Si -1.250 -1.682 -0.051", "Si -1.980 0.475 0.541", "Si -0.202 1.999 0.765", "Si 0.680 0.947 2.811", "F -0.716 2.842 -0.855", "O 2.225 -0.012 -1.610", "O -1.162 1.655 -3.093", "O 0.506 -0.116 -3.493", "H 2.393 -1.761 3.542", "H 2.612 -1.068 1.266", "H -0.997 -2.861 2.850", "H 0.483 -3.982 1.329", "H -0.389 -1.626 -1.263", "H -2.425 -2.537 -0.394", "H -2.663 0.329 1.861", "H -3.031 0.893 -0.434", "H 1.119 1.772 0.099", "H -0.436 3.310 1.434", "H -0.283 0.709 3.939", "H 1.777 1.760 3.443", "H -0.999 2.114 -2.218", "H 1.899 0.642 -0.961", "H 2.288 -0.842 -1.109", "H -0.242 0.649 -3.300", "H -2.056 1.282 -3.037", "H 0.060 -0.981 -3.459", "H 1.197 -0.104 -2.724"], "saddle 2": ["Si 2.312 -0.438 1.856", "Si 0.986 -2.367 1.693", "Si -1.226 -1.778 2.212", "Si -2.203 -0.731 0.333", "Si -0.492 2.197 1.037", "Si 1.554 1.228 0.387", "F -0.073 3.613 1.781", "O -1.005 0.190 -2.335", "O 0.953 -1.537 -2.688", "O -0.155 2.652 -2.793", "H 3.741 -0.725 1.543", "H 2.257 0.085 3.250", "H 1.078 -2.866 0.289", "H 1.558 -3.430 2.571", "H -1.941 -2.997 2.701", "H -1.125 -0.873 3.397", "H -2.832 -1.958 -0.294", "H -3.419 -0.073 0.940", "H -1.372 2.614 -0.079", "H -1.250 1.464 2.073", "H 2.537 2.352 0.359", "H 1.472 0.677 -0.985", "H -1.345 0.020 -1.247", "H 0.668 -2.290 -3.230", "H -0.674 1.133 -2.470", "H 1.194 -1.927 -1.831", "H -0.235 -0.445 -2.487", "H -0.640 3.310 -2.269", "H -0.321 2.900 -3.717"], "the products' complex": ["Si 0.709 1.492 0.460", "Si -0.358 1.790 2.530", "Si -1.847 0.021 2.934", "Si -3.387 -0.144 1.169", "Si 0.314 -2.428 0.218", "Si 1.778 -0.596 0.354", "F 0.717 -3.306 1.588", "O -0.431 -1.298 -1.780", "O 2.729 1.790 -2.906", "O 1.388 -0.517 -3.610", "H 1.714 2.574 0.259", "H -0.298 1.604 -0.630", "H -1.107 3.077 2.538", "H 0.668 1.850 3.608", "H -2.581 0.228 4.213", "H -1.067 -1.240 3.055", "H -4.400 0.939 1.294", "H -4.093 -1.453 1.178", "H -1.123 -2.204 0.462", "H 0.617 -3.420 -0.836", "H 2.639 -0.736 1.563", "H 2.678 -0.623 -0.831", "H -1.018 -0.546 -1.610", "H 1.004 -0.357 -4.485", "H 0.224 -0.980 -2.457", "H -2.702 0.015 -0.139", "H 2.143 2.525 -2.665", "H 1.845 0.326 -3.370", "H 3.245 1.619 -2.102"]}, "run_times": ["search by a learned potential (OrbMol-v2) plus a model of solvation (29 atoms): 547 s on 32 vCPUs (AMD EPYC).", "convergence of saddles, with the descents to their ends, by B3LYP-D4 in C-PCM water, in PySCF, 5 runs (29 atoms): 466 to 1,719 s each on 16 vCPUs (AMD EPYC, Intel Xeon).", "relaxation of the lowest candidates by B3LYP-D4 in C-PCM water, in PySCF, 3 runs (29 atoms): 457 to 587 s each on 16 vCPUs (AMD EPYC).", "vibrations by B3LYP-D4 in C-PCM water, in PySCF, 5 runs (29 atoms): 499 to 712 s each on 32 vCPUs (AMD EPYC).", "def2-TZVPD single points in PySCF, in four functionals in SMD water, and in ωB97M-V also in C-PCM and a vacuum, 12 runs (2 to 29 atoms): 11 to 1,529 s each on 4 vCPUs (AMD EPYC, Intel Xeon).", "search by a learned potential (OrbMol-v2) plus a model of solvation, 3 runs (11 to 20 atoms): 30 to 238 s each on 16 vCPUs (AMD EPYC).", "relaxation of the lowest candidates by B3LYP-D4 in C-PCM water, in PySCF, 2 runs (18 to 20 atoms): 118 to 226 s each on 8 vCPUs (AMD EPYC).", "vibrations by B3LYP-D4 in C-PCM water, in PySCF, 2 runs (18 to 20 atoms): 221 to 300 s each on 16 vCPUs (AMD EPYC).", "relaxation of the lowest candidates by B3LYP-D4 in C-PCM water, in PySCF, 2 runs (2 to 11 atoms): 12 to 117 s each on 4 vCPUs (AMD EPYC).", "vibrations by B3LYP-D4 in C-PCM water, in PySCF, 2 runs (2 to 11 atoms): 7 to 113 s each on 4 vCPUs (AMD EPYC).", "search by a learned potential (OrbMol-v2) plus a model of solvation (2 atoms): 11 s on 4 vCPUs (AMD EPYC)."]}